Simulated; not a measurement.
{"material": "amorphous SiO₂/largely crystalline HfO₂ with an oxide layer of 50% B and 50% Dy", "family": "dipole layers between amorphous silica and largely crystalline hafnia", "design": {"dopant": "B", "codopant": "Dy", "share": 50}, "added_cations_1e14_per_cm2": {"B": 3.63, "Dy": 3.63}, "method": "Learned potentials made this structure. NEP89 quenched the two films, and PET-MAD relaxed them, and then, with every mass set to 25 u, melted the middle of the stack at 5000 K, held it at 3200 K for 4.5 ps, cooled it to 1400 K in 9 ps and then to 100 K, and relaxed it. r²SCAN in our DFT code at 500 eV (PAW, Γ point, dipole correction) then relaxed it for up to 12 steps, towards 0.12 eV/Å. Atoms tagged 0 stayed where the potentials put them, and those tagged 2 moved as one body. The undoped stacks' and crystalline oxides' values were calculated beforehand in our DFT code, with the same PAW files. A threshold shift is the vacuum step of a blank, which is the same stack with a layer of HfO₂, less this stack's. The learned potential is poor for open 4f shells, so it melted Y in place of Dy, and only the DFT relaxation tells the two apart. There Dy is trivalent, with its 4f electrons held in the core, so their levels are left out of the gap.", "check_against_measurements": "This method missed its check: for six elements, differences between mean shifts were 0.32 V off, where 0.25 was allowed and predicting no change gives 0.44. That supports a large change's direction, and not its size. The other quantities are unchecked. No measured shift was compared for B. Measured with Dy alone, in other stacks: about −0.25 V from a 1 nm cap, of which an unknown share reached the interface (Van Elshocht et al., Journal of Vacuum Science and Technology B 27, 209, 2009).", "limits": "There is no silicon channel, gate metal or fixed charge, and the layer was put at the interface by hand. The potentials have no explicit long-range electrostatics. PET-MAD's energies favour large dipoles more than r²SCAN's do, so it probably exaggerates differences between layers. The slab's free faces can set its gap. The melt's height is fixed by an assumed volume for each oxide, which the added thickness mostly repeats.", "note": "This is one small glass. Its step scatters from glass to glass by 0.6 to 1.2 V, depending on the layer, so only the mean of many is a prediction. A state's shares are as our DFT code divides it among the atoms, and another division would give other shares.", "caution": "Some of these results are doubtful; see the notes after them.", "zero_of_the_shifts": "The blank only adds HfO₂ to HfO₂, which should shift nothing, yet its vacuum step lies 0.26 ± 0.05 V from that of the stack with no layer, for an unknown cause. So the zero of these shifts is unsure by about that much, and those from the blank were mostly more negative than the measured ones.", "threshold_shift_of_all_cells_V": {"mean": -0.361, "standard_error": 0.077, "cells": 128, "mean_from_the_stack_with_no_layer": -0.097}, "r2SCAN": {"vacuum_step_hafnia_less_silica_eV": -0.058, "slab_gap_eV": 4.055, "highest_filled_state_shares": {"Si": 0.0, "O": 0.96, "Hf": 0.04, "B": 0.0, "Dy": 0.0}, "lowest_empty_state_shares": {"Si": 0.17, "O": 0.67, "Hf": 0.03, "B": 0.02, "Dy": 0.12}, "threshold_shift_V": -1.542, "largest_force_left_eV_per_angstrom": 0.116, "dopants": {"B": {"effective_coordination_number": 2.74, "oxygen_bond_angstrom": 1.343, "share_of_its_oxygens_on_Si": 0.0, "share_of_its_oxygens_on_Hf": 0.82}, "Dy": {"effective_coordination_number": 4.83, "oxygen_bond_angstrom": 2.23, "share_of_its_oxygens_on_Si": 0.24, "share_of_its_oxygens_on_Hf": 0.65}}, "Si_O_Si_bridges": 46, "oxygens_on_one_Si": 4, "O_O_bonds": 0}, "structure_from_the_learned_potentials": {"cell_angstrom": [10.5, 10.5, 29.0], "elements": "Si Si Si Si O Si O O O O O O O O Si O Si O O O O Si Si O Si O Si Si O Si O Si O O Si O O Si Si O Si O O O Si O Si O O O O O O O O Si O O O Si O O O O O O Si O O O Si O O O O Hf Hf Hf O O Hf O Hf O Hf O O Hf O O Hf Hf O O Hf Hf O O Hf Hf O O O O Hf O O Hf O Hf O O Hf O O O O O O O Hf O O O O Hf Hf O O O O O Hf Hf O O O O O O O O Hf Hf O B O B O Dy O B O Dy O O Dy O O O O O B Dy", "tags": "10110101010010101001100110010000001010010001110011011111001011010101111012222222211112211112212111111122111221212121221211121121221112221212222211111111111111111111", "positions_angstrom": [[5.472, 1.158, 11.009], [0.029, 0.477, 6.306], [2.809, 1.236, 12.646], [1.32, 1.049, 9.894], [0.359, 4.674, 5.667], [9.65, 2.765, 11.079], [9.82, 3.483, 7.689], [9.063, 1.443, 11.804], [0.684, 6.24, 7.876], [6.786, 0.398, 11.752], [0.181, 1.954, 5.654], [3.672, 9.9, 7.958], [10.056, 7.452, 10.297], [10.15, 7.222, 5.678], [4.663, 3.843, 9.6], [7.643, 7.976, 5.756], [10.313, 6.174, 9.266], [6.54, 6.491, 7.554], [8.519, 3.264, 5.386], [5.215, 0.158, 9.793], [1.303, 8.35, 12.049], [5.299, 6.483, 8.566], [2.772, 0.63, 7.357], [2.08, 2.588, 13.171], [8.382, 0.07, 11.355], [7.267, 3.893, 7.608], [9.726, 9.904, 8.827], [2.225, 5.226, 10.854], [4.418, 3.445, 8.057], [9.18, 8.419, 6.182], [9.658, 9.838, 5.507], [4.358, 3.107, 6.487], [4.987, 6.878, 5.475], [2.139, 1.494, 8.585], [1.083, 3.923, 13.192], [1.559, 10.446, 6.514], [3.886, 8.026, 12.916], [0.732, 6.16, 6.246], [6.57, 6.749, 5.966], [5.219, 8.004, 9.167], [3.713, 6.039, 6.138], [9.44, 8.628, 7.801], [3.912, 6.239, 7.742], [5.488, 2.673, 10.432], [4.344, 9.358, 9.336], [2.92, 6.671, 10.744], [8.556, 4.02, 8.563], [9.779, 0.637, 7.751], [5.183, 4.747, 14.153], [5.116, 2.359, 14.969], [2.232, 6.563, 5.745], [0.326, 2.271, 10.113], [5.465, 5.27, 9.64], [9.159, 9.339, 12.093], [8.511, 3.333, 10.048], [10.228, 8.018, 11.846], [7.074, 5.351, 5.315], [8.817, 5.601, 8.886], [10.233, 3.654, 12.285], [9.993, 3.36, 6.078], [0.773, 5.169, 10.124], [2.22, 0.905, 11.199], [3.708, 4.437, 5.79], [0.586, 10.084, 9.69], [3.584, 1.677, 6.398], [1.975, 5.04, 12.431], [7.146, 3.866, 5.984], [3.219, 4.058, 10.309], [3.312, 9.134, 10.543], [8.445, 10.19, 9.785], [2.869, 8.036, 11.663], [5.812, 2.971, 5.753], [4.385, 7.655, 19.498], [0.669, 6.646, 23.632], [7.673, 6.645, 23.625], [4.172, 0.027, 22.154], [5.921, 2.691, 23.255], [7.672, 0.028, 22.156], [5.922, 4.162, 21.862], [9.424, 6.69, 21.669], [9.421, 2.691, 23.262], [5.925, 9.206, 17.758], [2.947, 6.662, 17.93], [4.033, 0.068, 17.296], [8.63, 8.32, 14.445], [5.923, 6.689, 21.669], [9.422, 4.162, 21.871], [5.888, 4.589, 19.059], [10.318, 1.854, 15.696], [4.092, 4.914, 19.987], [9.374, 9.164, 19.652], [7.672, 5.276, 22.152], [7.668, 3.839, 23.682], [0.644, 4.652, 20.15], [0.672, 5.278, 22.157], [9.57, 3.462, 19.622], [4.92, 3.918, 17.48], [0.59, 10.301, 20.03], [0.177, 8.452, 16.891], [2.158, 0.403, 18.879], [3.402, 2.056, 18.909], [1.588, 7.153, 16.616], [2.418, 1.442, 21.672], [2.421, 9.415, 21.871], [1.352, 0.66, 15.394], [8.548, 2.068, 18.397], [2.502, 2.141, 16.219], [0.67, 0.029, 22.158], [5.924, 1.439, 21.672], [6.181, 8.786, 19.651], [2.418, 6.693, 21.674], [6.469, 2.717, 19.317], [4.172, 5.277, 22.153], [8.978, 7.385, 16.227], [4.173, 6.644, 23.628], [7.791, 7.704, 19.509], [9.421, 9.413, 21.866], [4.172, 3.836, 23.68], [4.004, 9.977, 19.963], [5.922, 9.411, 21.865], [4.409, 2.106, 17.062], [7.614, 10.19, 20.068], [7.978, 4.915, 19.886], [0.671, 1.396, 23.633], [6.724, 7.913, 13.907], [8.562, 6.251, 18.207], [2.422, 2.69, 23.258], [4.263, 6.66, 16.618], [7.67, 9.087, 23.682], [0.668, 9.088, 23.683], [9.639, 4.543, 17.891], [6.727, 5.861, 17.77], [2.391, 3.69, 19.665], [2.42, 7.941, 23.259], [4.172, 9.086, 23.682], [0.672, 3.839, 23.685], [10.33, 9.531, 15.148], [7.672, 1.396, 23.631], [7.702, 10.209, 14.677], [4.171, 1.394, 23.627], [2.422, 4.163, 21.869], [9.421, 1.442, 21.675], [5.922, 7.939, 23.255], [9.421, 7.94, 23.255], [4.906, 9.187, 15.588], [3.548, 8.729, 19.543], [4.472, 1.136, 12.33], [4.948, 9.621, 16.892], [0.779, 4.394, 14.656], [8.561, 0.766, 16.422], [6.548, 1.547, 17.237], [5.153, 3.57, 14.58], [1.357, 10.245, 17.154], [5.764, 9.938, 13.813], [2.392, 8.641, 18.857], [0.856, 2.377, 18.942], [0.812, 3.698, 16.625], [2.253, 4.759, 17.993], [10.191, 7.552, 18.7], [2.573, 0.186, 13.826], [9.271, 9.819, 17.808], [9.665, 7.197, 13.105], [7.164, 2.089, 18.359], [4.863, 6.947, 14.646]]}, "structure_after_r2SCAN": {"cell_angstrom": [10.5, 10.5, 29.0], "elements": "Si Si Si Si O Si O O O O O O O O Si O Si O O O O Si Si O Si O Si Si O Si O Si O O Si O O Si Si O Si O O O Si O Si O O O O O O O O Si O O O Si O O O O O O Si O O O Si O O O O Hf Hf Hf O O Hf O Hf O Hf O O Hf O O Hf Hf O O Hf Hf O O Hf Hf O O O O Hf O O Hf O Hf O O Hf O O O O O O O Hf O O O O Hf Hf O O O O O Hf Hf O O O O O O O O Hf Hf O B O B O Dy O B O Dy O O Dy O O O O O B Dy", "tags": "10110101010010101001100110010000001010010001110011011111001011010101111012222222211112211112212111111122111221212121221211121121221112221212222211111111111111111111", "positions_angstrom": [[5.433, 1.119, 11.025], [0.029, 0.477, 6.306], [2.762, 1.166, 12.62], [1.296, 1.032, 9.869], [0.359, 4.674, 5.667], [9.61, 2.709, 11.06], [9.82, 3.483, 7.689], [9.024, 1.392, 11.798], [0.684, 6.24, 7.876], [6.744, 0.338, 11.731], [0.181, 1.954, 5.654], [3.672, 9.9, 7.958], [10.056, 7.47, 10.212], [10.15, 7.222, 5.678], [4.639, 3.832, 9.61], [7.643, 7.976, 5.756], [10.309, 6.161, 9.253], [6.54, 6.491, 7.554], [8.519, 3.264, 5.386], [5.176, 0.129, 9.799], [1.202, 8.28, 12.052], [5.299, 6.483, 8.566], [2.772, 0.63, 7.357], [2.148, 2.577, 13.092], [8.329, 0.025, 11.344], [7.267, 3.893, 7.608], [9.726, 9.904, 8.827], [2.168, 5.188, 10.845], [4.418, 3.445, 8.057], [9.18, 8.419, 6.182], [9.658, 9.838, 5.507], [4.358, 3.107, 6.487], [4.987, 6.878, 5.475], [2.139, 1.494, 8.585], [1.081, 3.842, 13.164], [1.559, 10.446, 6.514], [3.781, 7.926, 12.86], [0.732, 6.16, 6.246], [6.57, 6.749, 5.966], [5.203, 7.996, 9.182], [3.713, 6.039, 6.138], [9.44, 8.628, 7.801], [3.912, 6.239, 7.742], [5.428, 2.644, 10.455], [4.306, 9.339, 9.344], [2.818, 6.646, 10.683], [8.556, 4.02, 8.563], [9.779, 0.637, 7.751], [4.859, 4.417, 14.094], [4.694, 2.014, 14.838], [2.232, 6.563, 5.745], [0.252, 2.21, 10.059], [5.451, 5.258, 9.636], [9.09, 9.266, 12.032], [8.48, 3.317, 10.038], [10.131, 7.947, 11.793], [7.074, 5.351, 5.315], [8.817, 5.601, 8.886], [10.239, 3.577, 12.247], [9.993, 3.36, 6.078], [0.718, 5.119, 10.113], [2.209, 0.906, 11.146], [3.708, 4.437, 5.79], [0.596, 10.054, 9.662], [3.584, 1.677, 6.398], [1.929, 5.021, 12.427], [7.146, 3.866, 5.984], [3.184, 4.049, 10.289], [3.248, 9.099, 10.527], [8.433, 10.203, 9.758], [2.757, 7.99, 11.619], [5.812, 2.971, 5.753], [4.032, 7.229, 19.367], [0.33, 6.221, 23.415], [7.333, 6.221, 23.408], [3.833, -0.398, 21.937], [5.582, 2.266, 23.038], [7.332, -0.396, 21.939], [5.582, 3.737, 21.645], [9.084, 6.266, 21.452], [9.081, 2.266, 23.044], [5.587, 8.761, 17.607], [2.618, 6.249, 17.805], [3.691, -0.37, 17.132], [8.339, 7.918, 14.304], [5.583, 6.265, 21.452], [9.083, 3.737, 21.654], [5.55, 4.166, 18.803], [10.024, 1.454, 15.464], [3.758, 4.498, 19.762], [9.033, 8.7, 19.458], [7.333, 4.852, 21.934], [7.328, 3.414, 23.465], [0.297, 4.219, 19.944], [0.333, 4.854, 21.94], [9.24, 3.01, 19.437], [4.538, 3.529, 17.239], [0.24, 9.863, 19.816], [-0.113, 8.017, 16.721], [1.822, -0.033, 18.7], [3.061, 1.633, 18.745], [1.339, 6.781, 16.424], [2.079, 1.017, 21.455], [2.081, 8.99, 21.654], [1.04, 0.239, 15.233], [8.182, 1.64, 18.196], [2.161, 1.691, 16.112], [0.33, -0.396, 21.94], [5.584, 1.014, 21.454], [5.846, 8.324, 19.496], [2.078, 6.268, 21.456], [6.031, 2.257, 19.018], [3.832, 4.853, 21.936], [8.69, 6.942, 16.035], [3.834, 6.219, 23.41], [7.449, 7.239, 19.289], [9.081, 8.988, 21.648], [3.833, 3.412, 23.463], [3.67, 9.565, 19.774], [5.583, 8.986, 21.648], [4.086, 1.679, 16.935], [7.28, 9.733, 19.859], [7.62, 4.45, 19.667], [0.332, 0.972, 23.415], [6.447, 7.474, 13.764], [8.247, 5.79, 18.003], [2.082, 2.266, 23.04], [4.01, 6.303, 16.579], [7.331, 8.663, 23.465], [0.329, 8.664, 23.466], [9.317, 4.084, 17.7], [6.451, 5.361, 17.482], [2.055, 3.269, 19.482], [2.081, 7.516, 23.042], [3.833, 8.661, 23.464], [0.332, 3.414, 23.468], [10.035, 9.13, 14.976], [7.332, 0.971, 23.414], [7.409, 9.767, 14.515], [3.831, 0.97, 23.409], [2.082, 3.739, 21.651], [9.082, 1.017, 21.458], [5.582, 7.515, 23.038], [9.081, 7.515, 23.038], [4.626, 8.817, 15.421], [3.209, 8.314, 19.378], [4.415, 0.999, 12.314], [4.634, 9.209, 16.744], [0.715, 4.217, 14.634], [8.281, 0.336, 16.232], [6.233, 1.088, 16.964], [4.772, 3.242, 14.521], [1.02, 9.819, 16.983], [5.465, 9.507, 13.625], [2.053, 8.225, 18.689], [0.509, 1.956, 18.74], [0.501, 3.248, 16.489], [1.907, 4.345, 17.82], [9.883, 7.104, 18.499], [2.384, 0.048, 13.686], [8.944, 9.37, 17.615], [9.476, 6.991, 12.89], [6.806, 1.639, 18.105], [4.582, 6.6, 14.595]]}, "notes_on_the_results": {"known_limit": "Where our DFT code holds a lanthanide's 4f shell in the core, it uses pslibrary's PAW files with an added f projector. That projector was set by agreement with VASP, so a repeat in VASP isn't wholly independent. "}, "run_times": ["melt and quench of 2 cells with the learned potential PET-MAD, 64 runs (164 atoms): 2,063 to 5,415 s each on 4 vCPUs (AMD EPYC, Intel Xeon).", "r²SCAN relaxation in our DFT code, 128 runs (164 atoms): 121 to 945 s each on 16 vCPUs (AMD EPYC, Intel Xeon).", "HSE06 single point in our DFT code, 4 runs (164 atoms): 488 to 1,310 s each on 16 vCPUs (AMD EPYC, Intel Xeon)."]}